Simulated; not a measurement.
{"formula": "FeOF3", "space_group": "P-1", "property": "effective masses", "method": {"name": "r²SCAN+U+rVV10 without spin–orbit coupling or phonons, as the bare bands' conductivity masses, averaged over each edge's carriers at 300 K", "program": "The DFT code and BoltzTraP2 26.3.1"}, "notes": ["The layers lie in the ab plane.", "A carrier's mass is the harmonic mean over directions.", "The distance to the next band is the least at one k-point, among the states within 0.1 eV of the edge.", "The moments are held in their order, which a real crystal may have lost at 300 K. Another order, even of nearly the same energy, can halve or double a heavy mass.", "Values are capped at 50 mₑ. A heavier mass is only rough, and the interpolation's noise can make it far too light.", "These masses can depend strongly on the U, and with the same U two codes differed by a quarter in one of our tests. Real carriers in such a crystal may hop as small polarons, which are left out.", "The remaining notes are on the crystal's structure and ground state.", "In our tests on five chlorides and bromides, the gap in r²SCAN with a U was up to 1.5 eV too narrow. We have tested no fluoride, whose gap may be several eV too narrow.", "r²SCAN+U+rVV10 can choose the wrong magnetic order, or give one to a crystal that really has none."], "caution": "Some of these results are doubtful; see the notes after them.", "values": {"electron_mass_mₑ": "over 50", "electron_masses_by_direction_mₑ": {"along b": 36, "along a": "over 50", "normal to the ab plane": "over 50"}, "electron_mass_within_layers_mₑ": "over 50", "electron_density_of_states_mass_mₑ": 31, "effective_density_of_conduction_states_at_300_K_per_cm3": 4.4e+21, "distance_to_the_next_conduction_band_of_its_spin_eV": 0.0, "hole_mass_mₑ": "over 50", "hole_masses_by_direction_mₑ": {"at 5° from the normal to the ab plane": "over 50", "at 6° from [110]": "over 50", "at 21° from [1−10]": "over 50"}, "hole_mass_within_layers_mₑ": "over 50", "hole_density_of_states_mass_mₑ": 44, "effective_density_of_valence_states_at_300_K_per_cm3": 7.4e+21, "distance_to_the_next_valence_band_of_its_spin_eV": 0.02}, "structure": {"cell": {"a": 3.848, "b": 6.019, "c": 6.687, "alpha": 104.13, "beta": 90.23, "gamma": 90.03}, "sites": [["Fe", "2i", -0.0002, 0.2508, -0.0013], ["O", "2i", 0.496, 0.102, 0.536], ["F", "2i", 0.001, 0.0525, 0.1903], ["F", "2i", 0.0015, 0.5514, 0.1928], ["F", "2i", 0.5001, 0.7487, 0.9981]], "relaxed_in": "r²SCAN+U+rVV10 (U = 2.5 eV on Fe)", "starting_structure": "a calculated one from the Alexandria database"}, "ground_state": {"method": "r²SCAN+U+rVV10", "program": "dft", "energy_above_hull_meV_per_atom": 64, "magnetic_order": "antiferromagnetic"}, "notes_on_the_results": {"notes": ["Electrons: 35.8 mₑ along b, 86 along a and over 3300 normal to the ab plane, with a harmonic mean of 75. Within the layers the mass runs from 35.8 mₑ along b to 86 along a, with a harmonic mean of 51, or 41.7 with the heavier counted as 50. Their density-of-states mass, with all bands and valleys, is 31.1 mₑ. At the edge's own wavevector, the next band of its spin lies 0.06 eV higher. Among the states within 0.1 eV of the edge, that vertical distance falls to zero.", "Holes: 610 mₑ at 5° from the normal to the ab plane, 2100 at 6° from [110] and 2900 at 21° from [1−10], with a harmonic mean of 1200. Within the layers the mass runs from 2000 mₑ at 3° from [110] to 2900 at 22° from [1−10], with a harmonic mean of 2400. Their density-of-states mass, with all bands and valleys, is 44.5 mₑ. At the edge's own wavevector, the next band of its spin lies 0.03 eV lower. Among the states within 0.1 eV of the edge, that vertical distance falls to about 0.02 eV.", "The gap of these bands, 1.50 eV, is well under HSE06's, 2.91, but HSE06 can overstate the gaps of such compounds, so either may be the nearer.", "The magnetic cell is twice as large as the crystal's primitive cell. That folds the bands, so the next band can be the same one, brought from another wavevector.", "A check of the slopes at some points suggests that the interpolation makes the electrons about 11% too heavy.", "The remaining notes are on the crystal's structure and ground state.", "The crystal's structure is within 0.1 Å of space group P2/m.", "The crystal holds O₂ or O₃ units that are hardly reduced. They gain from oxygen's fitted energy without having reacted, so it looks more stable than it is."], "on_the_method": {"known_error": "We have no test on magnets or on bands as narrow as its electrons' and holes', whose masses depend strongly on the functional and the U, and whose real carriers often hop as small polarons."}}, "run_times": {"this_property": ["r²SCAN+U+rVV10 single point with band energies, 4 runs (20 atoms, 144 k-points, spin-polarised): from 33 s (bands at 92 k-points) to 59 s (bands at 320 k-points) on 16 vCPUs (AMD EPYC), summing to 3.0 min.", "BoltzTraP2, band interpolation and Boltzmann transport (20 atoms, 16 bands, 192 irreducible k-points): 7 s on 4 vCPUs (Intel Xeon).", "Together these used 49 vCPU-minutes."]}}